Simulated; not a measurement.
{"formula": "Cs4CaHg3F12", "space_group": "Im-3m", "property": "effective masses", "method": {"name": "r²SCAN without spin–orbit coupling or phonons, as the bare bands' conductivity masses, averaged over each edge's carriers at 300 K", "program": "The DFT code and BoltzTraP2 26.3.1", "known_error": "In our tests against HSE06 with spin–orbit coupling, r²SCAN's mean masses were 8% off for the electrons of 12 semiconductors and 13% off for the holes of nine, which were mostly too light."}, "notes": ["The distance to the next band is the least at one k-point, among the states within 0.1 eV of the edge.", "Spin–orbit coupling on its heavy atoms can change the masses markedly.", "The calculated cell is nearly 4 copies of a smaller one. That folds the bands, so the next band can be the same one, brought from another wavevector.", "The remaining notes are on the crystal's structure and ground state.", "The gap of a halide in r²SCAN is typically 25 to 35% too narrow, by our tests.", "With spin–orbit coupling a gap in r²SCAN is usually too narrow, so it needn't be nearer the real one than the gap without."], "structure": {"cell": {"a": 9.136}, "sites": [["Cs", "8c", 0.25, 0.25, 0.25], ["Ca", "2a", 0, 0, 0], ["Hg", "6b", 0, 0.5, 0.5], ["F", "12d", 0.25, 0, 0.5], ["F", "12e", 0.246, 0, 0]], "relaxed_in": "r²SCAN", "starting_structure": "a calculated one from the Alexandria database"}, "values": {"electron_mass_mₑ": 0.54, "electron_density_of_states_mass_mₑ": 0.53, "effective_density_of_conduction_states_at_300_K_per_cm3": 9.7e+18, "distance_to_the_next_conduction_band_eV": 2.32, "hole_mass_mₑ": 0.89, "hole_density_of_states_mass_mₑ": 0.87, "effective_density_of_valence_states_at_300_K_per_cm3": 2e+19, "distance_to_the_next_valence_band_eV": 0.77}, "ground_state": {"method": "r²SCAN", "program": "dft", "energy_above_hull_meV_per_atom": 0, "magnetic_order": "none"}, "run_times": {"this_property": ["r²SCAN single point with band energies, 2 runs (20 atoms, 3×3×3 k-mesh): 17 s (bands at 16 k-points) and 38 s (bands at 22 k-points) on 4 vCPUs (Intel Xeon).", "r²SCAN single point with band energies, 3 runs (20 atoms, 3×3×3 k-mesh): from 14 s (bands at 45 k-points) to 43 s (bands at 320 k-points) on 16 vCPUs (Intel Xeon), summing to 85 s.", "BoltzTraP2, band interpolation and Boltzmann transport (20 atoms, 2 bands, 63 irreducible k-points): 2 s on 4 vCPUs (Intel Xeon).", "Together these used 26 vCPU-minutes."]}}